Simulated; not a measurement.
{"formula": "Rb4K2BiAs", "space_group": "P-6m2", "property": "electric field gradients and quadrupole couplings", "method": {"name": "r²SCAN+rVV10", "program": "dft", "known_error": "In our tests on 74 crystals, 83 quadrupole couplings of various elements lay typically 10% from the measured ones, and within 25% four times in five, though small ones can be far off."}, "notes": ["The gradients are for atoms at rest. Vzz is the tensor's principal value of largest size. A coupling is the size of eQVzz/h, for the isotope's tabulated quadrupole moment Q (Stone, IAEA, INDC(NDS)-0833, 2021, and for Bi arXiv:2503.19488). A site's number counts its element's sites in the structure's order. The gradients are calculated with harder PAW data than usual, which can change the gradients at elements other than Bi by about a tenth.", "Spin–orbit coupling is left out, which can move the gradients at and beside Bi. In our tests it moved some heavy elements' by next to nothing, and Bi's in Bi₂Se₃ by over half.", "The remaining notes are on the crystal's structure and ground state.", "Without spin–orbit coupling, the gap in r²SCAN+rVV10 of a compound of Pb, Bi or Po can be far wider than the real one, as it is in PbTe and Bi₂Te₃.", "With spin–orbit coupling a gap in r²SCAN+rVV10 is usually too narrow, so it needn't be nearer the real one than the gap without."], "structure": {"cell": {"a": 6.041, "c": 11.082}, "sites": [["Rb", "2g", 0, 0, 0.3403], ["Rb", "2h", "1/3", "2/3", 0.1752], ["K", "1e", "2/3", "1/3", 0], ["K", "1f", "2/3", "1/3", 0.5], ["Bi", "1a", 0, 0, 0], ["As", "1d", "1/3", "2/3", 0.5]], "relaxed_in": "r²SCAN+rVV10", "starting_structure": "a calculated one from the Open Quantum Materials Database"}, "values": {"sites": {"Rb1": {"Vzz_1e21_V_per_m2": -1.75, "asymmetry": 0.0, "isotope": "87Rb", "quadrupole_coupling_size_MHz": 5.65, "highest_NQR_line_MHz": 2.83}, "Rb2": {"Vzz_1e21_V_per_m2": -3.62, "asymmetry": 0.0, "isotope": "87Rb", "quadrupole_coupling_size_MHz": 11.7, "highest_NQR_line_MHz": 5.84}, "K1": {"Vzz_1e21_V_per_m2": 3.97, "asymmetry": 0.0, "isotope": "39K", "quadrupole_coupling_size_MHz": 5.79, "highest_NQR_line_MHz": 2.89}, "K2": {"Vzz_1e21_V_per_m2": 3.65, "asymmetry": 0.0, "isotope": "39K", "quadrupole_coupling_size_MHz": 5.32, "highest_NQR_line_MHz": 2.66}, "Bi": {"Vzz_1e21_V_per_m2": 12.8, "asymmetry": 0.0, "Vzz_axis": "along c (towards a neighbouring Rb)", "isotope": "209Bi", "quadrupole_coupling_size_MHz": 130, "highest_NQR_line_MHz": 21.7}, "As": {"Vzz_1e21_V_per_m2": -0.22, "asymmetry": 0.0, "isotope": "75As", "quadrupole_coupling_size_MHz": 1.69, "highest_NQR_line_MHz": 0.845}}}, "ground_state": {"method": "r²SCAN+rVV10", "program": "dft", "energy_above_hull_meV_per_atom": 12, "magnetic_order": "none"}, "notes_on_the_results": {"notes": ["By Löwdin's projections, Bi's p orbital along the axis of Vzz holds 1.56 electrons, and the two across it 1.60 each on average. These counts move charge from anions to cations, so they compare only between sites with like neighbours, and to about 0.03 electron. In our tests an imbalance of under 0.2 electron followed the gradient poorly.", "The remaining notes are on the crystal's structure and ground state.", "Spin–orbit coupling takes the ground state's density of states at the Fermi level from 0.00 to 0.19 per eV per atom."]}, "run_times": {"this_property": ["r²SCAN+rVV10 single point with electric field gradients (8 atoms, 144 k-points, 800 eV cutoff): 38 s on 4 vCPUs (AMD EPYC).", "r²SCAN+rVV10 single point (8 atoms, 144 k-points): 30 s on 4 vCPUs (Intel Xeon).", "Together these used 4.5 vCPU-minutes."]}}